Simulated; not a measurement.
{"formula": "AgVICl6", "space_group": "P1", "property": "electric field gradients and quadrupole couplings", "method": {"name": "r²SCAN+rVV10", "program": "dft", "known_error": "In our tests on 74 crystals, none a known magnet or with a U, 83 quadrupole couplings lay typically 10% from the measured ones, but small ones can be far off, and in four salts with nearly degenerate d orbitals Fe's Mössbauer splittings were mostly 1.6 to 3 times too large."}, "notes": ["The gradients are for atoms at rest. Vzz is the tensor's principal value of largest size. A coupling is the size of eQVzz/h, for the isotope's tabulated quadrupole moment Q (Stone, IAEA, INDC(NDS)-0833, 2021). A site's number counts its element's sites in the structure's order.", "Spin–orbit coupling is left out, which can move the gradients at and beside I. In our tests it moved some heavy elements' by next to nothing, and Bi's in Bi₂Se₃ by over half.", "The gradients are those of the magnetic state, whose order, uneven filling of the orbitals or slight distortion can give a site a gradient or an asymmetry that the structure's symmetry forbids. Where it makes a site's atoms differ, the largest is given. An NQR line leaves out the hyperfine field of that order, which would split it.", "The remaining notes are on the crystal's structure and ground state.", "Without a U, the gap in r²SCAN+rVV10 of a compound with moments on an open d shell can be several times too narrow.", "r²SCAN+rVV10 can choose the wrong magnetic order, or give one to a crystal that really has none."], "caution": "Some of these results are doubtful; see the notes after them.", "values": {"sites": {"Ag": {"Vzz_1e21_V_per_m2": 3.65, "asymmetry": 0.14}, "V": {"Vzz_1e21_V_per_m2": 11.3, "asymmetry": 0.08, "isotope": "51V", "quadrupole_coupling_size_MHz": 14.2, "highest_NQR_line_MHz": 3.05}, "I": {"Vzz_1e21_V_per_m2": 164, "asymmetry": 0.24, "isotope": "127I", "quadrupole_coupling_size_MHz": 2726, "highest_NQR_line_MHz": 808}, "Cl1": {"Vzz_1e21_V_per_m2": 27.7, "asymmetry": 0.23, "Vzz_axis": "towards a neighbouring I", "isotope": "35Cl", "quadrupole_coupling_size_MHz": 54.7, "highest_NQR_line_MHz": 27.6}, "Cl2": {"Vzz_1e21_V_per_m2": -9.8, "asymmetry": 0.95, "Vzz_axis": "at 86° to its shortest bond (to V)", "isotope": "35Cl", "quadrupole_coupling_size_MHz": 19.4, "highest_NQR_line_MHz": 11.0}, "Cl3": {"Vzz_1e21_V_per_m2": 13.6, "asymmetry": 0.55, "Vzz_axis": "at 40° to its shortest bond (to V)", "isotope": "35Cl", "quadrupole_coupling_size_MHz": 26.9, "highest_NQR_line_MHz": 14.1}, "Cl4": {"Vzz_1e21_V_per_m2": 8.68, "asymmetry": 0.26, "Vzz_axis": "towards a neighbouring V", "isotope": "35Cl", "quadrupole_coupling_size_MHz": 17.1, "highest_NQR_line_MHz": 8.66}, "Cl5": {"Vzz_1e21_V_per_m2": 10.8, "asymmetry": 0.83, "Vzz_axis": "towards a neighbouring V", "isotope": "35Cl", "quadrupole_coupling_size_MHz": 21.3, "highest_NQR_line_MHz": 11.8}, "Cl6": {"Vzz_1e21_V_per_m2": -12.6, "asymmetry": 0.7, "Vzz_axis": "at 90° to its shortest bond (to V)", "isotope": "35Cl", "quadrupole_coupling_size_MHz": 24.9, "highest_NQR_line_MHz": 13.4}}}, "structure": {"cell": {"a": 7.361, "b": 6.071, "c": 6.383, "alpha": 60.57, "beta": 77.38, "gamma": 82.44}, "sites": [["Ag", "1a", 0, 0, 0], ["V", "1a", 0.7173, -0.0547, 0.6195], ["I", "1a", 0.2787, 0.3435, 0.8815], ["Cl", "1a", 0.1433, 0.5488, 0.1388], ["Cl", "1a", 0.0198, -0.1225, 0.5101], ["Cl", "1a", 0.4103, 0.1185, 0.6072], ["Cl", "1a", 0.6611, 0.6153, 0.964], ["Cl", "1a", 0.6653, -0.0837, 0.3002], ["Cl", "1a", 0.789, 0.2659, 0.6586]], "relaxed_in": "r²SCAN+rVV10", "starting_structure": "a calculated one from the Alexandria database"}, "ground_state": {"method": "r²SCAN+rVV10", "program": "dft", "energy_above_hull_meV_per_atom": 39, "magnetic_order": "ferromagnetic", "kind_of_order_is_decided_in_this_method": false}, "notes_on_the_results": {"notes": ["By Löwdin's projections, Cl1's p orbital along the axis of Vzz holds 1.48 electrons, and the two across it 1.95 each on average; Cl3's p orbital along the axis of Vzz holds 1.62 electrons, and the two across it 1.86 each on average; Cl6's p orbital along the axis of Vzz holds 1.92 electrons, and the two across it 1.73 each on average. These counts move charge from anions to cations, so they compare only between sites with like neighbours, and to about 0.03 electron. In our tests such counts followed large changes of a gradient, but not always those of about 10%.", "Where the asymmetry is near 1, Vzz's sign and axis say little.", "The remaining notes are on the crystal's structure and ground state.", "The crystal's relaxation moved far from the starting structure.", "The crystal's strongest bonds, judged by their lengths, formed layers before its relaxation, and now form a three-dimensional network.", "The magnetic order is undecided, since the lowest states are too close to rank with confidence.", "The gap depends on the order: in r²SCAN+rVV10 and on the same k-points, another state, with opposed spins and no net moment, has a gap that is 0.07 eV wider."]}, "run_times": {"this_property": ["r²SCAN+rVV10 single point with electric field gradients (9 atoms, 180 k-points, spin-polarised): 1.7 min on 16 vCPUs (Intel Xeon).", "r²SCAN+rVV10 single point (9 atoms, 180 k-points, spin-polarised): 76 s on 16 vCPUs (Intel Xeon).", "Together these used 48 vCPU-minutes."]}}